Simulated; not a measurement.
{"formula": "FeCu6Zn12", "space_group": "R-3", "property": "magnetic ground state among collinear orders", "method": {"name": "r²SCAN", "program": "dft", "known_error": "On metals of V to Ni other than oxides and halides in our tests, it told rightly whether a magnet has a net moment or is an antiferromagnet in 82 of 96, made strong magnets' net moments 14% too large on average, and gave moments to 13 of 22 that have no magnetic order. Its competing phases and elements may have used any of our builds. Put on one zero, their energies agreed within 0.13 meV per atom in nine of ten, but about one magnetic run in fifty ended in another state."}, "notes": ["The moments are spins alone, and a site's is that within a sphere whose radius is about 0.4 of its atom's shortest bond.", "r²SCAN puts the magnetic metals Cr, Fe and Co too low in energy beside many of their compounds, so one that has been made can seem unstable, most of all where that element is among its competing phases.", "Plain r²SCAN's moments in the antiferromagnetic metals that we tested were about right where the measured ones are large, but 1 to 2 μB too high where those are about 2 μB or less. Plain r²SCAN also gives moments, small or large, to many metals that have no magnetic order."], "caution": "Some of these results are doubtful; see the notes after them.", "values": {"magnetic_order": "antiferromagnetic", "kind_of_order_is_decided_in_this_method": true, "net_moment_μB_per_formula_unit": 0.0, "site_moments_μB": {"Fe": [2.76, -2.76]}, "list_of_orders": [{"order": "the ground state's order (spins opposed in 1/3 of the Fe–Fe pairs at 6.30 Å)", "energy_meV_per_magnetic_atom": -6.6}, {"order": "parallel spins", "energy_meV_per_magnetic_atom": 0}, {"order": "spins opposed in 2/3 of the Fe–Fe pairs at 6.30 Å", "energy_meV_per_magnetic_atom": 6.5}, {"order": "spins opposed in half of the Fe–Fe pairs at 6.30 Å", "energy_meV_per_magnetic_atom": 10.3}, {"order": "spins opposed in all of the Fe–Fe pairs at 6.30 Å", "energy_meV_per_magnetic_atom": 64}]}, "structure": {"cell": {"a": 8.868, "c": 11.044}, "sites": [["Fe", "3a", 0, 0, 0], ["Cu", "18f", 0.0244, 0.4363, 0.7025], ["Zn", "18f", 0.0324, 0.1863, 0.8132], ["Zn", "18f", 0.0612, 0.8454, 0.4132]], "relaxed_in": "r²SCAN", "starting_structure": "a calculated one from the Alexandria database"}, "ground_state": {"method": "r²SCAN", "program": "dft", "energy_above_hull_meV_per_atom": 50}, "notes_on_the_results": {"notes": ["By their coarse meshes of k-points, the list's energies can be several meV off.", "Spins are opposed in 1/3 of the Fe–Fe pairs at 6.31 Å and in 2/3 at 8.87 Å. The spins form alternating (101) layers, 6.3 Å apart. With its spins parallel, the net moment is 2.96 μB per formula unit, which counts the spin outside the spheres too.", "This is the lowest state found from six collinear starts. The list's distances and energies, per Fe, are from rougher runs with fewer k-points, on the structure relaxed from parallel spins. With the two compared states relaxed and with the full k-points, this state lies 17.5 meV per Fe below parallel spins. The list leaves out the state without moments, which lies at +1039.", "In its magnetic order, a distortion strains the crystal by up to 0.3% and shifts atoms by up to 0.01 Å, which is averaged out in the structure that is given."]}}